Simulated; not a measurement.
{"title": "On LaF₃(0001), one La atom takes 2 CH₃COO in exchange for the surface's halide", "sort": "ligand exchange", "process": "A model of a step in thermal atomic layer etching. Materials and reagents are varied systematically, so this pair needn't be a known or workable etch.", "surface": "LaF₃(0001). The reacting atom is one of the top La atoms, chosen for its low coordination. It starts with 9 F as neighbours, of which no F is terminal.", "notation": "Each energy is that of its equation's right side less the left, so it's negative where energy is released. What isn't in square brackets is a gas.", "series": [{"series": "On fluorides and fluorinated surfaces, a metal atom takes 2 CH₃COO in exchange for the surface's halide", "what_changes": "the surface", "here": "LaF₃(0001)"}, {"series": "On LaF₃(0001), one La atom takes 2 of an anionic ligand in exchange for the surface's halide", "what_changes": "the ligand", "here": "CH₃COO"}, {"series": "On LaF₃(0001), one La atom takes one CH₃COO after another", "what_changes": "their number", "here": 2}], "method": {"slab": "The slab was cut from the crystal, at r²SCAN+rVV10's lattice, as a stoichiometric and nonpolar one whose ending the learned potential PET-MAD chose. Both its sides were relaxed in r²SCAN+rVV10 before its lowest atoms were held. For this record DFT relaxed all but the 24 held atoms of the slab's 108 (La₂₇F₈₁), in a periodic cell of 12.39 by 12.39 Å at 60° (1.33 nm²) that is 30 Å high.", "dft": "Plane-wave PAW DFT in our DFT code, with a cutoff of 570 eV (around which the plane waves fade out), the Γ point alone, Gaussian smearing of 0.02 eV and a dipole correction. Each gas is one molecule in a box, at the same cutoff. Structures were converged on r²SCAN+rVV10's own forces, to 0.03 eV/Å unless a doubt says otherwise, by our optimiser, in which a learned potential only chooses the next point. Each energy is then a single point with a search for lower electronic states, magnetic ones included. The values in HSE06-D3(BJ), rev-vdW-DF2, RPBE and ωB97M-V are such single points on r²SCAN+rVV10's structures, and not those methods' own minima or saddles. RPBE has no dispersion term, so can put a state that dispersion binds, as it does a large adsorbed molecule, far too high.", "search": "Each changed surface was searched with the potential PET-MAD-S 1.6, learned from r²SCAN without spin, with D3(BJ) added, in 144 to 528 relaxations from random starts, short hot dynamics, ligands placed anew and hops of anions. Only forms in which every ligand is whole and bonded to the reacting atom, and no other metal atom has moved by over 1.6 Å, were counted. Those counts include a deeper search, from new starts and with more moves of anions, for the surface with 2 CH₃COO on its La atom and 2 F fewer and the surface without its La atom and 3 F. The vacancy was also searched without the limit on moves, which gained 0.1 eV at most. Molecules' shapes and spins were searched with the learned potential OrbMol-v2. DFT relaxed the lowest one or few of each, and its own lowest is given. A lower form may exist.", "crystal": "The bulk crystal is LaF₃ in the space group P-3c1, relaxed in r²SCAN+rVV10, with a 4×4×3 mesh of k-points."}, "known_errors": ["This sort missed our check against the temperatures at which chlorosilanes and TiCl₄ begin to etch fluoride powders, which tests only an order. Over 17 cases, the energy of an atom's whole removal from one flat face in r²SCAN+rVV10 put 28 of 38 like pairs (74%) in the measured order, where the mark was 75% and chance gives 50%. Those cases rest on seven slabs, and no other ligand or sort of surface was tested.", "A search with twice the effort and another seed led DFT to a form of one of the changed surfaces over 0.1 eV lower in 11 of 46 repeated cases (by up to 1.33 eV). Those repeats were made without any deeper search. On halides, slabs with 1.5 to 2.1 times the atoms changed 12 cases' energies by 0.076 eV on average (2.1% of their mean size), and by at most 0.22. VASP, on the same structures and where it found the same total moments, changed 26 cases' energies by 0.035 eV on average (1.3% of their mean size), and by at most 0.18. A finer k-mesh changed 24 cases' energies by 0.007 eV on average (0.2% of their mean size), and by at most 0.08.", "With two or more ligands on the atom, one search alone can miss a far lower form. ", "Molecules and crystals passed our check of the changes between like cases, against measured or tabulated enthalpies, which include the vibrations that these energies lack. r²SCAN+rVV10's mean errors, with their shares of the enthalpies' mean size, were 0.17 eV (5%) for 19 sublimations of halides, 0.10 eV (9%) for 13 gaseous dimers and adducts, 0.31 eV (33%) for 9 gas reactions that each exchange two to four F for Cl (half of it from InF₃ alone) and 0.33 eV (35%) for 4 reactions that form gaseous acetylacetonates. In the first two groups its values mostly lie above the enthalpies. On r²SCAN+rVV10's structures the four shares were 4, 8, 50 and 52% in HSE06-D3(BJ); 11, 10, 39 and 46% in rev-vdW-DF2; 43, 42, 41 and 53% in RPBE; 4, 5, 35 and 24% in ωB97M-V.", "Energies are electronic ones, extrapolated to no smearing, with no zero-point, thermal or entropy terms and no spin–orbit coupling. They hold for this slab and coverage, and the slab's size wasn't varied for this case.", "These are differences between minima. No barrier was calculated, nor any decomposition of the ligands, and each gas is the one written molecule, though some would condense or form larger ones."], "values": [{"quantity": "energy to take up the last ligand from its acid", "definition": "[the surface with 1 CH₃COO on its La atom and 1 F fewer] + CH₃COOH → [the surface with 2 CH₃COO on its La atom and 2 F fewer] + HF", "eV": {"r²SCAN+rVV10": -0.21, "HSE06-D3(BJ)": -0.24, "rev-vdW-DF2": -0.13, "RPBE": 0.52, "ωB97M-V": -0.29}, "agreement": "The 4 methods with dispersion agree on the sign, and span 0.16 eV, or 76% of r²SCAN+rVV10's value. RPBE, without dispersion, has the opposite sign to r²SCAN+rVV10."}, {"quantity": "energy for the atom to leave with its ligands", "definition": "[the surface with 2 CH₃COO on its La atom and 2 F fewer] → [the surface without its La atom and 3 F] + LaF(CH₃COO)₂", "eV": {"r²SCAN+rVV10": 6.25, "HSE06-D3(BJ)": 5.87, "rev-vdW-DF2": 5.24, "RPBE": 2.13, "ωB97M-V": 6.52}, "agreement": "The 4 methods with dispersion agree on the sign, and span 1.28 eV, or 20% of r²SCAN+rVV10's value. RPBE, without dispersion, has the same sign as r²SCAN+rVV10."}, {"quantity": "energy for the atom to leave as its plain halide", "definition": "[the starting surface] → [the surface without its La atom and 3 F] + LaF₃", "eV": {"r²SCAN+rVV10": 6.3, "HSE06-D3(BJ)": 5.88, "rev-vdW-DF2": 5.32, "RPBE": 3.04, "ωB97M-V": 6.5}, "agreement": "The 4 methods with dispersion agree on the sign, and span 1.18 eV, or 19% of r²SCAN+rVV10's value. RPBE, without dispersion, has the same sign as r²SCAN+rVV10."}, {"quantity": "energy of the whole removal from this site", "definition": "[the starting surface] + 2 CH₃COOH → [the surface without its La atom and 3 F] + LaF(CH₃COO)₂ + 2 HF", "eV": {"r²SCAN+rVV10": 6.0, "HSE06-D3(BJ)": 5.5, "rev-vdW-DF2": 5.11, "RPBE": 3.07, "ωB97M-V": 6.11}, "agreement": "The 4 methods with dispersion agree on the sign, and span 1.00 eV, or 17% of r²SCAN+rVV10's value. RPBE, without dispersion, has the same sign as r²SCAN+rVV10."}, {"quantity": "energy of the whole removal from the bulk crystal", "definition": "[one La atom's share of the bulk crystal] + 2 CH₃COOH → LaF(CH₃COO)₂ + 2 HF", "eV": {"r²SCAN+rVV10": 4.26, "HSE06-D3(BJ)": 4.03, "rev-vdW-DF2": 3.72, "RPBE": 2.41, "ωB97M-V": 4.34}, "agreement": "The 4 methods with dispersion agree on the sign, and span 0.62 eV, or 15% of r²SCAN+rVV10's value. RPBE, without dispersion, has the same sign as r²SCAN+rVV10."}], "states": {"about": "All of these are r²SCAN+rVV10's, unless a key names another method. An atom's number is its place in the cell, and a bonded neighbour is any atom within about 1.3 times the sum of the covalent radii. A slab's gap and edges are those of the whole thin slab at its k-points, surface states and underside included, so they aren't the material's own. Where a molecule has no bound empty level, its LUMO is a state of its box. The dipole is the whole cell's, and is positive where its positive end is on top. Numbers differ from state to state. Positions are those of the reacting atom, its ligands and their bonded neighbours, or of the atoms around a vacancy, with the vacuum along +z.", "each": [{"state": "the starting surface", "formula": "La₂₇F₈₁", "bonded_neighbours_Å": {"La27": "9 F at 2.37 to 2.97"}, "bonds_that_tie_it_to_the_surface_Å": {"La27": [2.37, 2.41, 2.42, 2.43, 2.48, 2.49, 2.51, 2.59, 2.97]}, "bader_charges_e": {"La27": 2.39}, "gap_eV": {"r²SCAN+rVV10": 6.93, "HSE06-D3(BJ)": 9.03}, "band_edges_from_the_vacuum_eV": {"r²SCAN+rVV10": {"highest_filled": -8.97, "lowest_empty": -2.04}, "HSE06-D3(BJ)": {"highest_filled": -10.04, "lowest_empty": -1.01}}, "dipole_e_Å": 0.01, "positions_Å": "La27 4.07 2.27 14.47; F65 6.55 1.16 13.26; F75 4.26 2.13 12.07; F83 3.93 4.47 13.26; F84 1.91 1.52 13.26; F85 4.13 0.00 13.67; F86 2.06 3.58 15.10; F87 6.19 3.58 14.66; F98 5.65 0.96 15.67; F99 2.54 0.83 15.67"}, {"state": "the surface with 1 CH₃COO on its La atom and 1 F fewer", "formula": "La₂₇C₂H₃O₂F₈₀", "other_starts_relaxed_by_dft_lie_higher_by_eV": [0.0, 0.02, 0.05], "bonded_neighbours_Å": {"La27": "8 F at 2.41 to 2.66, O111 2.53"}, "bonds_that_tie_it_to_the_surface_Å": {"La27": [2.41, 2.43, 2.43, 2.51, 2.52, 2.52, 2.54, 2.66]}, "ligands'_bonds_to_metal_atoms_Å": ["CH₃COO: O108–La5 2.64, O108–La22 2.55, O111–La27 2.53"], "rise_from_its_starting_place_Å": 0.1, "bader_charges_e": {"La27": 2.39, "O108": -1.32, "O111": -1.26, "sum over the ligands": -0.77}, "gap_eV": {"r²SCAN+rVV10": 5.3, "HSE06-D3(BJ)": 7.15}, "dipole_e_Å": 0.18}, {"state": "the surface with 2 CH₃COO on its La atom and 2 F fewer", "formula": "La₂₇C₄H₆O₄F₇₉", "other_starts_relaxed_by_dft_lie_higher_by_eV": [0.02, 0.02, 0.02], "bonded_neighbours_Å": {"La27": "8 F at 2.41 to 3.05, O114 2.52, O107 2.59"}, "bonds_that_tie_it_to_the_surface_Å": {"La27": [2.41, 2.44, 2.47, 2.48, 2.5, 2.52, 2.62, 3.05]}, "ligands'_bonds_to_metal_atoms_Å": ["CH₃COO: O107–La7 2.54, O107–La27 2.59, O110–La19 2.52", "CH₃COO: O114–La27 2.52, O117–La5 2.67, O117–La22 2.55"], "rise_from_its_starting_place_Å": 0.06, "bader_charges_e": {"La27": 2.38, "O107": -1.32, "O110": -1.26, "O114": -1.27, "O117": -1.31, "sum over the ligands": -1.52}, "gap_eV": {"r²SCAN+rVV10": 5.22, "HSE06-D3(BJ)": 6.98}, "band_edges_from_the_vacuum_eV": {"r²SCAN+rVV10": {"highest_filled": -7.01, "lowest_empty": -1.79}, "HSE06-D3(BJ)": {"highest_filled": -7.93, "lowest_empty": -0.95}}, "dipole_e_Å": 0.28, "positions_Å": "La5 2.16 5.99 14.44; La7 6.09 -1.16 14.43; La19 8.33 2.36 14.58; La22 6.25 6.09 14.43; La27 4.00 2.32 14.53; F65 6.54 1.13 13.31; F75 4.25 2.15 12.07; F83 3.88 4.49 13.30; F84 1.87 1.48 13.26; F86 6.16 3.62 14.53; F92 1.96 3.63 15.02; F96 4.14 0.04 13.75; F97 2.44 0.86 15.69; O107 5.68 0.88 15.88; C108 6.30 1.31 16.93; C109 5.78 0.85 18.26; O110 7.30 2.04 16.86; H111 4.74 1.18 18.35; H112 5.77 -0.24 18.29; H113 6.38 1.25 19.08; O114 4.25 3.32 16.82; C115 4.64 4.50 16.82; C116 5.62 4.98 17.85; O117 4.30 5.35 15.90; H118 5.49 4.44 18.79; H119 6.62 4.73 17.49; H120 5.55 6.05 18.01"}, {"state": "CH₃COOH", "formula": "C₂H₄O₂", "bonded_neighbours_Å": {"H1": "O2 0.97"}, "bader_charges_e": {"H1": 0.59, "O5": -1.23}}, {"state": "HF", "formula": "HF", "bonded_neighbours_Å": {"H1": "F2 0.92"}, "bader_charges_e": {"H1": 0.72, "F2": -0.72}}, {"state": "the surface without its La atom and 3 F", "formula": "La₂₆F₇₈", "other_starts_relaxed_by_dft_lie_higher_by_eV": [0.05, 0.15], "bonded_neighbours_Å": {"F82": "La15 2.37, La26 2.47, La14 2.67", "F73": "La25 2.37, La26 2.58, La24 2.66", "F81": "La5 2.45, La24 2.46, La22 2.61", "F94": "La7 2.43, La19 2.55, La25 2.61", "F84": "La19 2.33, La22 2.37", "F83": "La7 2.31, La14 2.42", "F95": "La14 2.32, La15 2.37", "La15": "8 F at 2.37 to 2.96"}, "gap_eV": {"r²SCAN+rVV10": 6.39, "HSE06-D3(BJ)": 8.53}, "dipole_e_Å": 0.2, "positions_Å": "La15 0.14 2.26 14.46; F73 4.30 2.24 11.92; F81 4.04 4.77 13.41; F82 2.01 1.29 13.35; F83 4.10 -0.75 15.29; F84 -5.83 3.83 15.07; F94 6.53 1.07 13.49; F95 1.17 0.60 15.81"}, {"state": "LaF(CH₃COO)₂", "formula": "LaC₄H₆O₄F", "bonded_neighbours_Å": {"La1": "F2 2.10, O13 2.44, O6 2.44, O3 2.44, O10 2.44, C11 2.80, C4 2.80"}, "bader_charges_e": {"La1": 2.25, "F2": -0.74, "O3": -1.27, "O6": -1.27, "O10": -1.27, "O13": -1.27}, "homo_lumo_gap_eV": {"r²SCAN+rVV10": 5.66, "HSE06-D3(BJ)": 6.97}, "positions_Å": "La1 11.16 8.01 8.33; F2 12.11 8.02 6.46; O3 8.85 7.24 8.35; C4 8.39 8.42 8.45; C5 6.92 8.64 8.54; O6 9.18 9.42 8.51; H7 6.38 7.83 8.06; H8 6.64 8.66 9.60; H9 6.65 9.61 8.11; O10 12.20 6.60 10.03; C11 12.71 7.59 10.63; C12 13.58 7.38 11.83; O13 12.52 8.78 10.20; H14 13.40 8.16 12.56; H15 13.41 6.39 12.25; H16 14.62 7.45 11.51"}, {"state": "LaF₃", "formula": "LaF₃", "bonded_neighbours_Å": {"La1": "F2 2.10, F3 2.10, F4 2.10"}, "bader_charges_e": {"La1": 2.24, "F4": -0.75}}]}, "run_times": ["r²SCAN+rVV10 relaxation in our DFT code, with the learned potential PET-MAD choosing the steps, 15 runs (104 to 120 atoms): 36 to 220 s each on 16 vCPUs (AMD EPYC, Intel Xeon).", "r²SCAN+rVV10 single point in our DFT code, with a search for lower electronic states, 15 runs (104 to 120 atoms): 54 to 340 s each on 16 vCPUs (AMD EPYC, Intel Xeon).", "search for low forms with the learned potential PET-MAD and D3(BJ), 7 runs (104 to 120 atoms): 1,548 to 3,701 s each on 16 vCPUs (AMD EPYC, Intel Xeon).", "search for low forms with the learned potential PET-MAD and D3(BJ) (108 atoms): 1,878 s on 32 vCPUs (AMD EPYC).", "rev-vdW-DF2 single point in our DFT code, with a search for lower electronic states, 5 runs (104 to 120 atoms): 42 to 115 s each on 16 vCPUs (AMD EPYC).", "RPBE single point in our DFT code, with a search for lower electronic states, 5 runs (104 to 120 atoms): 34 to 83 s each on 16 vCPUs (AMD EPYC, Intel Xeon).", "HSE06-D3(BJ) single point in our DFT code, with a search for lower electronic states, 3 runs (104 to 120 atoms): 15 to 22 s each on one H100.", "ωB97M-V single point in our DFT code, with a search for lower electronic states, 3 runs (104 to 108 atoms): 33 to 36 s each on one H200.", "HSE06-D3(BJ) single point in our DFT code, with a search for lower electronic states (114 atoms): 362 s on 16 vCPUs (AMD EPYC).", "ωB97M-V single point in our DFT code, with a search for lower electronic states (114 atoms): 2,641 s on 16 vCPUs (Intel Xeon).", "ωB97M-V single point in our DFT code, with a search for lower electronic states (120 atoms): 42 s on one H100.", "search for a molecule's low forms with the learned potential OrbMol-v2, 4 runs (2 to 16 atoms): 14 to 36 s each on 8 vCPUs (AMD EPYC, Intel Xeon).", "r²SCAN+rVV10 relaxation of a molecule in our DFT code, with the learned potential OrbMol-v2 choosing the steps, 4 runs (2 to 16 atoms): 12 to 84 s each on 16 vCPUs (AMD EPYC, Intel Xeon).", "r²SCAN+rVV10 single point of a molecule in our DFT code, with a search for lower electronic states, 3 runs (2 to 8 atoms): 30 to 40 s each on 8 vCPUs (AMD EPYC).", "rev-vdW-DF2 single point of a molecule in our DFT code, with a search for lower electronic states, 3 runs (2 to 8 atoms): 18 to 25 s each on 8 vCPUs (AMD EPYC).", "RPBE single point of a molecule in our DFT code, with a search for lower electronic states, 3 runs (2 to 8 atoms): 9 to 13 s each on 8 vCPUs (AMD EPYC).", "HSE06-D3(BJ) single point of a molecule in our DFT code, with a search for lower electronic states, 3 runs (2 to 8 atoms): 19 to 28 s each on 8 vCPUs (AMD EPYC).", "ωB97M-V single point of a molecule in our DFT code, with a search for lower electronic states, 3 runs (2 to 8 atoms): 66 to 117 s each on 8 vCPUs (AMD EPYC).", "r²SCAN+rVV10 single point of a molecule in our DFT code, with a search for lower electronic states (16 atoms): 63 s on 16 vCPUs (AMD EPYC).", "rev-vdW-DF2 single point of a molecule in our DFT code, with a search for lower electronic states (16 atoms): 40 s on 16 vCPUs (Intel Xeon 6975P-C).", "RPBE single point of a molecule in our DFT code, with a search for lower electronic states (16 atoms): 30 s on 16 vCPUs (Intel Xeon).", "HSE06-D3(BJ) single point of a molecule in our DFT code, with a search for lower electronic states (16 atoms): 60 s on 16 vCPUs (AMD EPYC).", "ωB97M-V single point of a molecule in our DFT code, with a search for lower electronic states (16 atoms): 185 s on 16 vCPUs (AMD EPYC).", "HSE06-D3(BJ) single point in our DFT code, with a search for lower electronic states (104 atoms): 16 s on one H200.", "r²SCAN+rVV10 single point of the bulk crystal in our DFT code, with a search for lower electronic states (24 atoms): 11 s on 16 vCPUs (AMD EPYC).", "rev-vdW-DF2 single point of the bulk crystal in our DFT code, with a search for lower electronic states (24 atoms): 9 s on 16 vCPUs (AMD EPYC).", "RPBE single point of the bulk crystal in our DFT code, with a search for lower electronic states (24 atoms): 9 s on 16 vCPUs (AMD EPYC).", "HSE06-D3(BJ) single point of the bulk crystal in our DFT code, with a search for lower electronic states (24 atoms): 364 s on 16 vCPUs (AMD EPYC).", "ωB97M-V single point of the bulk crystal in our DFT code, with a search for lower electronic states (24 atoms): 36 s on one H200."]}